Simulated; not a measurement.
{"formula": "NaVO2F2", "space_group": "P2_1", "property": "point defect", "of": {"defect": "O vacancy", "site": ["O", "2a", 0.2162, 0.0427, 0.5582]}, "method": {"name": "r²SCAN supercell at one k-point, searched from several starting structures in PBEsol, corrected for its size, and set against HSE06's band edges", "program": "VASP 6.6.1, with our DFT code for the band edges and the permittivity, and pydefect 0.10.1 for the correction", "known_error": "Seven anion vacancies' levels were 0.6 eV from measured ones on average; formation energies were 0.5 eV off for Schottky and Frenkel pairs, nearly all in halides, and a like calculation of neutral oxygen vacancies was 0.8 eV off."}, "notes": ["Charges from +2 to 0 were calculated, in a supercell of 72 atoms whose images lie 9.5 Å apart. There, at one mean-value k-point, away from Γ, VASP relaxed five defect structures with PBEsol, and then, with r²SCAN, the best at each charge that the defect held. A relaxation stops, often at its first step in the second functional, once it is predicted to gain under 4 meV more in the first or 8 meV in the second, and that gain is counted. One that runs out of steps may have up to 50 meV left. The size correction (after Kumagai and Oba) uses a static permittivity of 6 to 23 by axis. Of two sites it is on the one that is lowest at a charge of +2, by 0.67 eV in PBEsol. Its other charges were started only there, and on another site its levels may differ.", "In such a compound of V, HSE06's gap may be too wide as well as too narrow, and the levels' depths err with it. The edges' error also passes into the formation energies of charged states, and of those with a shallow or localised carrier.", "The remaining notes are on the crystal's structure and ground state.", "In a chromate or an alkali metal's vanadate, the gap in r²SCAN can be too wide, as four were by 15 to 23% in our tests."], "caution": "Some of these results are doubtful; see the notes after them.", "values": {"host_band_gap_eV": 3.86, "stable_charges": [2, 1, 0], "further_charges_may_be_stable": true, "transition_levels": [{"charges": "+2/+1", "above_valence_band_eV": 2.44, "below_conduction_band_eV": 1.42, "kind": "electron localised at the defect"}, {"charges": "+1/0", "above_valence_band_eV": null, "below_conduction_band_eV": null}], "formation_energy_with_fermi_level_at_valence_band_top_eV": {"+2": -4.62, "+1": -2.17, "0": null}, "formation_energy_with_fermi_level_in_mid_gap_eV": -0.76, "growth_for_these_energies": {"favours_the_defect": "most", "chemical_potentials_from_elements_at_0_K_eV": {"O": -1.55}, "in_equilibrium_with": ["solid V₆O₁₃ from the Materials Project", "solid Na₂VOF₄ from the Materials Project"]}, "opposite_growth": {"chemical_potentials_from_elements_at_0_K_eV": {"O": -1.1}, "in_equilibrium_with": ["O₂ gas at 1000 K and 1 bar"], "adds_to_formation_energy_eV": 0.45}, "unpaired_electrons": {"+2": 0, "+1": 1}, "capture_of_a_carrier": {"charge_before": 1, "captures": "hole", "zero_phonon_line_eV": 2.44, "relaxation_energy_eV": 0.8, "mean_phonon_energy_meV": 88, "huang_rhys_factor": 9.1, "classical_barrier_to_nonradiative_capture_eV": 0.85, "emission_peak_if_radiative_eV": 1.65, "emission_width_at_300_K_eV": 0.64}}, "structure": {"cell": {"a": 6.38, "b": 3.532, "c": 7.151, "beta": 109.55}, "sites": [["Na", "2a", 0.1294, 0, 0.2143], ["V", "2a", 0.3638, 0.0394, 0.7854], ["O", "2a", 0.2162, 0.0427, 0.5582], ["O", "2a", 0.4065, 0.5116, 0.8598], ["F", "2a", 0.1237, 0.9988, 0.8873], ["F", "2a", 0.3587, 0.4985, 0.2423]], "relaxed_in": "r²SCAN", "starting_structure": "a measured one from the Crystallography Open Database"}, "ground_state": {"method": "r²SCAN", "program": "our DFT code", "energy_above_hull_meV_per_atom": 0, "magnetic_order": "none"}, "notes_on_the_results": {"notes": ["Aligned by the mean electrostatic potential, HSE06's valence-band top lies 0.72 eV below r²SCAN's, and its conduction-band bottom 0.56 eV above r²SCAN's, whose gap is 2.57 eV with the supercell's settings. Unless it is said below, a deep level stays put while those edges move, so its depth changes by that edge's shift.", "At the level (+2/+1) the electron is localised on a single V (one with 2 F and 4 O neighbours). Its energy is taken from the orbital that it fills, in the distorted cell with that orbital empty, since r²SCAN would spread it out, and moves with the conduction-band bottom from r²SCAN to HSE06. The level (+1/0) isn't given: a further electron may well be held like the one before it, but this method can't show how deeply. It isn't known whether the defect can turn negative.", "At a charge of +2, its nearest V (at first 1.58 Å away) moves about 0.6 Å outwards. At a charge of +1 the defect has the localised electron. 70% of its orbital is on one V, with 19% in all on two more V nearby. The first V's 4 bonds to O, of 1.59 to 2.49 Å, lengthen by between 0.00 and 0.08 Å, and its 2 bonds to F, of 1.85 to 1.91 Å, lengthen by 0.04 Å.", "At a charge of +1 the defect can capture a hole from the valence-band top, which frees 2.44 eV. The atoms then move, by 1.5 amu^½ Å in mass-weighted distance, and give 0.80 eV to phonons, so the emission peaks at 1.65 eV. Of that relaxation, 0.40 eV is the correction for the cell's size, mostly for the ions' polarisation beyond it. The motion and its forces are only those within the cell. By the forces that set off that motion, the phonons' mean energy is 88 meV, and so the Huang–Rhys factor is 9.1. That makes the band 0.62 eV wide at half its height in the cold, and 0.64 eV at 300 K. The two states' parabolas cross 0.85 eV up, which is the classical barrier to capture without light. Any error in HSE06's gap passes into these energies. Stiff modes rule the phonons' mean energy, so the Huang–Rhys factor is a lower bound. The hole is taken from its band's edge, though by this method it first traps itself in this crystal, by 0.88 eV, which would lower the zero-phonon line by as much. In our tests in GaN, this method's emission peaks were 0.15 to 0.9 eV too low.", "With the Fermi level at the conduction-band bottom, F on O's site and a distant vacancy of F together cost 1.1 eV less, so there this vacancy may turn into such a pair. By this method an electron also traps itself in the perfect crystal, by 0.77 eV, so no more than the rest of its depth binds it to the defect.", "These numbers aren't settled, and are only for information. With the Fermi level at the valence-band top, the formation energy came out at 1.44 eV or less at a charge of 0. A bound isn't a run's energy, but that of the next charge with a weakly bound carrier added.", "F₂ and O₂ are taken as no richer than at 1000 K and 1 bar, and all else is at 0 K. With the Fermi level less than 2.31 eV above the valence-band top its energy is below zero, so it would form until it had pushed the Fermi level back."]}, "run_times": {"this_property": ["Our DFT code, r²SCAN single point (12 atoms, 60 k-points): 9 s on 4 vCPUs (AMD EPYC).", "Our DFT code, HSE06 single point with band energies (12 atoms, 60 k-points, bands at 4 k-points): 59 s on 16 vCPUs (AMD EPYC).", "Our DFT code, r²SCAN single point with band energies (12 atoms, 128 k-points, bands at 4 k-points): 13 s on 4 vCPUs (AMD EPYC).", "Our DFT code, r²SCAN DFPT Γ-point phonons, permittivity and Born charges with their ground state (12 atoms, 60 k-points, further k-points of its own for the field's response): 30 s on 16 vCPUs (AMD EPYC).", "pydefect, finite-size charge corrections, 9 runs: 2 to 6 s each on 4 vCPUs, summing to 33 s.", "Its runs, timed or not, include those on the perfect crystal, and any on an element, but not those behind its hull of competing phases."]}}